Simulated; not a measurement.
{"formula": "Ca6Zn2Ga", "space_group": "Immm", "property": "magnetic ground state among collinear orders", "method": {"name": "r²SCAN", "program": "dft", "known_error": "On metals with no moment on V to Ni or in an f shell in our tests, it told rightly whether a magnet has a net moment or is an antiferromagnet in 4 of 7, gave moments to 7 of 18 that have no magnetic order, and made weak magnets' moments several times too large. Its competing phases and elements may have used any of our builds. Put on one zero, their energies agreed within 0.13 meV per atom in nine of ten, but about one magnetic run in fifty ended in another state."}, "notes": ["The moments are spins alone, and a site's is that within a sphere whose radius is about 0.4 of its atom's shortest bond.", "A label such as Ca1 counts that element's sites, in the structure's order.", "r²SCAN can give a metal moments that are too large, or that the real one lacks, and can choose the wrong order."], "caution": "Some of these results are doubtful; see the notes after them.", "structure": {"cell": {"a": 9.95, "b": 10.315, "c": 10.661}, "sites": [["Ca", "8l", 0, 0.3152, 0.2506], ["Ca", "8m", 0.1981, 0, 0.1649], ["Ca", "8n", 0.272, 0.325, 0], ["Zn", "4g", 0, 0.1632, 0], ["Zn", "4i", 0, 0, 0.3821], ["Ga", "2b", 0, 0.5, 0.5], ["Ga", "2d", 0.5, 0, 0.5]], "relaxed_in": "r²SCAN", "starting_structure": "a calculated one from the Alexandria database"}, "values": {"magnetic_order": "ferromagnetic", "kind_of_order_is_decided_in_this_method": false, "net_moment_μB_per_formula_unit": 0.08, "magnetisation_T": 0.004, "site_moments_μB": {"Ca1": -0.03, "Zn1": 0.15, "Ga2": -0.03}, "spin_polarisation_at_fermi_level_percent": -10, "list_of_orders": [{"order": "parallel spins", "energy_meV_per_magnetic_atom": 0}, {"order": "no moments", "energy_meV_per_magnetic_atom": 33}]}, "ground_state": {"method": "r²SCAN", "program": "dft", "energy_above_hull_meV_per_atom": 35}, "notes_on_the_results": {"notes": ["By their coarse meshes of k-points, the list's energies can be several meV off.", "The polarisation is averaged over about 0.1 eV, and is negative since it favours the minority spin.", "The magnetic order is undecided, since no order with opposed spins was tried. The values are for parallel spins.", "This is the lowest state found from two collinear starts. The list's distances and energies, per magnetic atom, are from rougher runs with fewer k-points, on the structure relaxed from parallel spins. With the two compared states relaxed and with the full k-points, the best other state lies 27 meV per magnetic atom higher. The atoms that count as magnetic here are half of the Zn."]}}